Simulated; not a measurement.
{"formula": "HfZr3Co2", "space_group": "Fmm2", "property": "plasma frequency and Fermi velocity", "method": {"name": "r²SCAN", "program": "The DFT code and BoltzTraP2 26.3.1", "known_error": "In our tests on 28 metals, its plasma frequencies missed the measured ones by 13% in the median and were mostly too high, most of all in the magnets Fe and FeSn, at 1.7 and 2.6 times the measured."}, "notes": ["BoltzTraP2 interpolated the bands from 1151 irreducible k-points. The sums over the Fermi surface are at 300 K, without spin–orbit coupling. The plasma frequency is Drude's, unscreened. All electrons are taken to have one mean free path λ, which isn't calculated. Correlations that make electrons heavier are left out.", "These are the figures of the magnetic order that is given, and can change much with that order.", "The remaining notes are on the crystal's structure and ground state.", "r²SCAN puts the magnetic metals Cr, Fe and Co too low in energy beside many of their compounds, so one that has been made can seem unstable, most of all where that element is among its competing phases.", "r²SCAN can give a metal moments that are too large, or that the real one lacks, and can choose the wrong order."], "values": {"plasma_frequency_eV": 2.52, "rms_fermi_velocity_1e5_m_per_s": 2.38, "resistivity_times_mean_free_path_1e-16_ohm_m2": 19.8, "lowest_plasma_frequency_eV": 2.36, "highest_plasma_frequency_eV": 2.63, "resistivity_times_mean_free_path_along_best_axis_1e-16_ohm_m2": 18.2, "resistivity_times_mean_free_path_along_worst_axis_1e-16_ohm_m2": 21.5}, "structure": {"cell": {"a": 5.582, "b": 8.859, "c": 8.953}, "sites": [["Hf", "4a", 0, 0, 0], ["Zr", "4a", 0, 0, 0.3515], ["Zr", "8c", 0, 0.1751, 0.676], ["Co", "8b", 0.25, 0.25, 0.4272]], "relaxed_in": "r²SCAN", "starting_structure": "a calculated one from the Open Quantum Materials Database"}, "ground_state": {"method": "r²SCAN", "program": "dft", "energy_above_hull_meV_per_atom": 68, "magnetic_order": "antiferromagnetic"}, "notes_on_the_results": {"notes": ["The plasma frequency is 2.63 eV along c, 2.57 along a and 2.36 along b, with a root mean square of 2.52. On their own k-mesh, these sums have 0.79 states per eV and atom at the Fermi level.", "The resistivity times λ is 18.2 × 10⁻¹⁶ Ω m² along c, 20.0 along a and 21.5 along b, with a harmonic mean of 19.8."]}, "run_times": {"this_property": ["r²SCAN single point with band energies, 9 runs (12 atoms, 384 k-points, spin-polarised): from 48 s (bands at 80 k-points) to 2.0 min (bands at 320 k-points) on 16 vCPUs (AMD EPYC), summing to 14 min.", "BoltzTraP2, band interpolation and Boltzmann transport, 4 runs (12 atoms): from 8 s (18 bands, 80 irreducible k-points) to 12 s (20 bands, 1,151 irreducible k-points) on 4 vCPUs (Intel Xeon), summing to 39 s.", "Together these used 3.7 vCPU-hours."]}}